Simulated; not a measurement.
{"formula": "C11H13NO4", "space_group": "P-1", "property": "orbital make-up of the electronic states", "method": {"name": "r²SCAN+rVV10, with Löwdin's projections of the states", "program": "our DFT code", "known_error": "In our tests on 61 crystals, our DFT code and VASP agreed within 0.05 eV on a centre and 1 point on a share nine times in ten, but another choice of orbitals often changes a share by 10 to 60% of itself, and typically moves a centre by 0.1 eV, or by 0.3 for an early metal's d and 0.7 for a metal's p."}, "notes": ["Our DFT code projects the states on free atoms' orbitals, made orthogonal by Löwdin's method, and our own script averages over energy, so counts and shares are approximate.", "A shell's centre is the mean energy of the middle 80% of its filled states, over all its element's atoms, and its marks are the means around their 10% and 90% points. Its count includes its share of the bonds, so a formally empty shell has one too.", "Energies are from the valence-band top, and states are counted down to −12 eV. A shell may have gaps between its marks, so its centre is a mean and needn't be a level. Weight in a distant band can pull a mark far out, and the centre too.", "The shares of the highest filled and the lowest empty state are means over any states that are degenerate with them. Those within 0.3 eV can differ, since a flatter band nearby can outweigh that state.", "The rest of the states lies in shells that aren't named, such as most elements' outer s, or in no orbital, as between the atoms.", "The remaining notes are on the crystal's structure and ground state.", "In a crystal of molecules, the gap in r²SCAN+rVV10 was typically 35 to 45% narrower than by G₀W₀ in our tests."], "caution": "Some of these results are doubtful; see the notes after them.", "values": {"filled_shells": {"C 2p": {"electrons_per_atom": 2.7, "centre_eV": -5.12, "lower_mark_eV": -9.2, "upper_mark_eV": -1.4}, "H 1s": {"electrons_per_atom": 0.7, "centre_eV": -5.61, "lower_mark_eV": -10.3, "upper_mark_eV": -2.3}, "O 2p": {"electrons_per_atom": 4.4, "centre_eV": -3.71, "lower_mark_eV": -7.5, "upper_mark_eV": -0.8}, "N 2p": {"electrons_per_atom": 3.8, "centre_eV": -5.86, "lower_mark_eV": -10.5, "upper_mark_eV": -0.6}}, "shares_within_0.3_eV_of_the_valence_band_top_percent": {"C 2p": 63, "N 2p": 20, "O 2p": 15, "H 1s": 1, "the rest": 1}, "shares_within_0.3_eV_of_the_conduction_band_bottom_percent": {"C 2p": 75, "O 2p": 19, "H 1s": 2, "the rest": 4}, "shares_of_the_highest_filled_state_percent": {"C 2p": 69, "N 2p": 19, "O 2p": 11, "H 1s": 1, "the rest": 1}, "shares_of_the_lowest_empty_state_percent": {"C 2p": 73, "O 2p": 21, "H 1s": 2, "the rest": 4}}, "structure": {"cell": {"a": 6.946, "b": 8.729, "c": 9.687, "alpha": 69.33, "beta": 98.95, "gamma": 72.05}, "sites": [["C", "2i", 0.1785, 0.4629, 0.3283], ["C", "2i", 0.1995, 0.27, 0.0392], ["C", "2i", 0.2298, 0.1885, 0.5232], ["C", "2i", 0.2528, 1.0032, 0.5624], ["C", "2i", 0.2751, 0.977, 0.0664], ["C", "2i", 0.2532, 0.9422, 0.4472], ["C", "2i", 0.2965, 0.86, 0.9805], ["C", "2i", 0.2739, 0.8852, 0.714], ["C", "2i", 0.2745, 0.7697, 0.4777], ["C", "2i", 0.2998, 0.7096, 0.7446], ["C", "2i", 0.299, 0.6534, 0.6274], ["H", "2i", 0.024, 0.5396, 0.332], ["H", "2i", 0.0471, 0.2851, 0.0631], ["H", "2i", 0.1933, 0.5094, 0.2122], ["H", "2i", 0.1374, 0.9787, 0.1099], ["H", "2i", 0.1894, 0.3976, 0.9573], ["H", "2i", 0.3028, 0.4702, 0.4059], ["H", "2i", 0.2427, 0.0806, 0.7882], ["H", "2i", 0.2352, 1.0343, 0.3321], ["H", "2i", 0.3225, 0.2246, 0.1468], ["H", "2i", 0.2741, 0.7266, 0.3857], ["H", "2i", 0.3234, 0.6182, 0.8612], ["H", "2i", 0.4167, 0.9115, 0.167], ["H", "2i", 0.3195, 0.5166, 0.6544], ["O", "2i", 0.2067, 0.2796, 0.3743], ["O", "2i", 0.2322, 0.2557, 0.6149], ["O", "2i", 0.2501, 0.1501, 0.9697], ["O", "2i", 0.3332, 0.7019, 0.0502], ["N", "2i", 0.2662, 0.9491, 0.8268]], "relaxed_in": "r²SCAN+rVV10", "starting_structure": "a measured one from the Crystallography Open Database"}, "ground_state": {"method": "r²SCAN+rVV10", "program": "our DFT code", "energy_above_hull_meV_per_atom": 201, "magnetic_order": "none"}, "notes_on_the_results": {"notes": ["What a shell has below the lowest energy that is counted, as in the 2s bands of N, O and F, is left out, so its count can be short. That limit may run through a band here, so the marks and centres of H 1s and N 2p may depend on it.", "The remaining notes are on the crystal's structure and ground state.", "The crystal's relaxation moved far from the starting structure.", "Its volume ends 10% smaller than in the measured structure from which it began. The calculation leaves out thermal and zero-point expansion."]}, "run_times": {"this_property": ["Our DFT code, r²SCAN+rVV10 single point with density of states (58 atoms, 48 k-points, 504-point k-mesh for the density of states): 2.1 min on 16 vCPUs (AMD EPYC)."]}}